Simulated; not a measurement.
{"formula": "Li3Pa3ZrSe8", "space_group": "R-3m", "property": "electric field gradients and quadrupole couplings", "method": {"name": "r²SCAN", "program": "dft", "known_error": "In our tests on 74 crystals, none a known magnet or with a U, 83 quadrupole couplings lay typically 10% from the measured ones, but small ones can be far off, and in four salts with nearly degenerate d orbitals Fe's Mössbauer splittings were mostly 1.6 to 3 times too large."}, "notes": ["The gradients are for atoms at rest. Vzz is the tensor's principal value of largest size. A coupling is the size of eQVzz/h, for the isotope's tabulated quadrupole moment Q (Stone, IAEA, INDC(NDS)-0833, 2021). A site's number counts its element's sites in the structure's order.", "Spin–orbit coupling is left out, which can move the gradients at and beside Pa. In our tests it moved some heavy elements' by next to nothing, and Bi's in Bi₂Se₃ by over half.", "The gradients are those of the magnetic state, whose order, uneven filling of the orbitals or slight distortion can give a site a gradient or an asymmetry that the structure's symmetry forbids. Where it makes a site's atoms differ, the largest is given. An NQR line leaves out the hyperfine field of that order, which would split it.", "The remaining notes are on the crystal's structure and ground state.", "Few compounds of Pa have been made, so a missing competing phase is likelier than usual.", "A partly filled 5f shell has several states in r²SCAN, and a calculation can end in one that is up to 0.1 eV per atom above the lowest, with another gap and another ranking of the magnetic orders.", "r²SCAN puts the filled 5f levels of protactinium too high and the empty ones too low, which can close a gap.", "r²SCAN can give a metal moments that are too large, or that the real one lacks, and can choose the wrong order."], "caution": "Some of these results are doubtful; see the notes after them.", "values": {"sites": {"Li": {"Vzz_1e21_V_per_m2": -0.01}, "Pa": {"Vzz_1e21_V_per_m2": null}, "Zr": {"Vzz_1e21_V_per_m2": -0.8, "asymmetry": 0.0, "isotope": "91Zr", "quadrupole_coupling_size_MHz": 3.4, "highest_NQR_line_MHz": 1.02}, "Se1": {"Vzz_1e21_V_per_m2": -0.66, "asymmetry": 0.0}, "Se2": {"Vzz_1e21_V_per_m2": 3.69, "asymmetry": 0.09}}}, "structure": {"cell": {"a": 8, "c": 19.989}, "sites": [["Li", "9d", 0.5, 0, 0.5], ["Pa", "9e", 0.5, 0, 0], ["Zr", "3a", 0, 0, 0], ["Se", "6c", 0, 0, 0.2444], ["Se", "18h", 0.1592, 0.8408, 0.083]], "relaxed_in": "r²SCAN", "starting_structure": "a calculated one from the Alexandria database"}, "ground_state": {"method": "r²SCAN", "program": "dft", "energy_above_hull_meV_per_atom": 41, "magnetic_order": "antiferromagnetic"}, "notes_on_the_results": {"notes": ["In 10²¹ V/m², Vzz comes out as −8.9 (asymmetry 0.44) at Pa. That isn't given as a value, since the f shell may be partly filled, and this calculation can't be relied on for which of its orbitals are filled.", "At Zr, Se1 and Se2, a coarser mesh of k-points may change the gradient by up to a quarter, or by 0.04 × 10²¹ V/m² where it is small.", "At Li the asymmetry comes out as 0.95, with Vzz at right angles to c, and 7Li's coupling and highest NQR line as 0.0082 and 0.0047 MHz. Only Vzz is given as a value, and it shows only that the gradient is near zero, since in a metal so small a one may be mostly the k-mesh's noise.", "Where the asymmetry is near 1, Vzz's sign and axis say little.", "The remaining notes are on the crystal's structure and ground state.", "The ground state's moments on protactinium are the spins alone, without the orbital moments that spin–orbit coupling brings. The real moments on protactinium, and their order, may be quite different, or they may vanish.", "Spin–orbit coupling takes the ground state's density of states at the Fermi level from 0.49 to 0.80 per eV per atom. So large a change may come from a sharp peak, and is then unreliable."]}, "run_times": {"this_property": ["r²SCAN single point with electric field gradients, 2 runs (30 atoms, spin-polarised): 86 s (108 k-points) and 2.2 min (196 k-points) on 16 vCPUs (Intel Xeon)."]}}